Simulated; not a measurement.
{"formula": "RbBH4", "space_group": "F-43m", "property": "the elastic constants, and the bulk, shear and Young's moduli", "method": {"name": "small strains, starting from the crystal as relaxed in rev-vdW-DF2", "program": "VASP 6.6.1", "run_in": "rev-vdW-DF2", "as_run": ["VASP strained the relaxed crystal, in rev-vdW-DF2."], "in_general": "The cell is strained slightly along each independent direction, its atoms are relaxed, and the elastic constants are read from the stresses, in the ground state's own method and magnetic order. The moduli are Hill's means for a dense polycrystal at 0 K. They say how a perfect crystal gives at first, and nothing of when it yields or breaks. Our DFT code, VASP or ABINIT gives the forces and stresses, and our own scripts fit the constants to them. Outside our DFT code they also relax the atoms, and they correct VASP's stress for its cutoff.", "caveats": ["At room temperature it is cubic, with its BH₄ ions oriented at random. This is an ordered cubic model, in which they all have the same orientation."]}, "notes": ["VASP strained the relaxed crystal, in rev-vdW-DF2."], "caution": "Some of these results are doubtful; see the notes after them.", "values": {"bulk_modulus_in_GPa": 15, "shear_modulus_in_GPa": 9, "Young's_modulus_in_GPa": 22}, "structure": {"cell": {"a": 6.891}, "sites": [["Rb", "4a", 0, 0, 0], ["B", "4b", 0.5, 0.5, 0.5], ["H", "16e", 0.3967, 0.3967, 0.3967]], "relaxed_in": "rev-vdW-DF2", "starting_structure": "a calculated one from the Materials Project"}, "notes_on_the_results": {"notes": ["Elastic constants in GPa (atoms relaxed under strains of about 1%): C₁₁ = 37.1, C₁₂ = 3.6, C₄₄ = 5.3.", "A polycrystal, by Hill's mean: bulk modulus 14.7 GPa, shear modulus 8.6 GPa, Young's modulus 21.6 GPa, Poisson's ratio 0.26. The crystal is so anisotropic that the mean is only a rough guide, since Reuss's and Voigt's bounds put the shear modulus between 7.3 and 9.9 GPa."]}, "run_times": {"this_calculation": ["The learned potential PET-OMat, finite-difference Hessian to precondition DFT's relaxation, 2 runs (6 atoms): 9 to 10 s each on 4 vCPUs (Intel Xeon).", "VASP, rev-vdW-DF2 relaxation in a fixed cell for the elastic constants, 2 runs (6 atoms, 6×6×6 k-mesh, 3 steps): 53 to 62 s each on 16 vCPUs (Intel Xeon).", "Together these used 32 vCPU-minutes."]}}